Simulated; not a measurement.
{"formula": "BaGeSi3O9", "space_group": "P-6c2", "property": "Seebeck coefficient against doping and temperature", "of": {"carriers": "electrons"}, "method": {"name": "Boltzmann equation at a constant relaxation time, on r²SCAN's bands with spin–orbit coupling", "program": "The DFT code and BoltzTraP2 26.3.1", "known_error": "In our only tests with gaps over 1 eV in r²SCAN, on three oxides and TiCoSb, whose gaps reach 2.2 eV, it fell short of all 14 measured coefficients, typically by a third. Our checks add no k-points between the lines that a note describes, so a value can occasionally be off by several times what they show, above all where many bands cross near an edge, as in a supercell."}, "notes": ["Each mass is that of one parabolic band with as many electrons and the same conductivity or Seebeck coefficient.", "The values without an axis are for grains of all orientations side by side.", "While one sign of carrier conducts, the coefficient depends on how the relaxation time changes with energy, and not on its length. The second set of values has scattering in proportion to the density of states, which in doped crystals missed measurements by more, nearly always falling short, and sometimes had the wrong sign.", "The highest power factor is sought among the dopings of 10¹⁷ to 10²¹ per cm³ that give the coefficient the carriers' own sign, and leave the Fermi level within 0.5 eV of the gap.", "Doping only moves the Fermi level in the static crystal's bands, which is crude at 10²¹ per cm³. Phonon drag and polarons are left out, and whether the crystal can be so doped or so heated isn't calculated.", "The remaining notes are on the crystal's structure and ground state.", "The gap in r²SCAN is typically 20 to 30% too narrow, by our tests."], "caution": "Some of these results are doubtful; see the notes after them.", "structure": {"cell": {"a": 6.599, "c": 9.572}, "sites": [["Ba", "2a", 0, 0, 0], ["Ge", "2c", "1/3", "2/3", 0], ["Si", "6k", 0.4529, 0.039, 0.25], ["O", "6k", 0.4075, 0.2635, 0.25], ["O", "12l", 0.1013, 0.4281, 0.1097]], "relaxed_in": "r²SCAN", "starting_structure": "a calculated one from the Materials Cloud three-dimensional crystals database, as copied in the data set Massive Atomic Diversity"}, "values": {"net_doping_per_cm3": [1e+18, 1e+19, 1e+20, 1e+21], "seebeck_coefficient_microvolt_per_K": {"300 K": [-415, -224, -75, null], "600 K": [-507, -311, -135, null], "900 K": [-562, -365, -180, null]}, "seebeck_coefficient_with_scattering_by_density_of_states_microvolt_per_K": {"300 K": [-369, -181, -47, null], "600 K": [-457, -262, -93, null], "900 K": [-507, -311, -129, null]}, "seebeck_coefficient_by_axis_microvolt_per_K": {"a": {"300 K": [-414, -222, -73, null], "600 K": [-504, -308, -131, null], "900 K": [-556, -359, -173, null]}, "c": {"300 K": [-417, -226, -78, null], "600 K": [-512, -316, -140, null], "900 K": [-570, -373, -189, null]}}, "conductivity_over_relaxation_time_1e18_per_ohm_m_s": {"300 K": [0.051, 0.51, 4.8, null], "600 K": [0.049, 0.49, 4.7, null], "900 K": [0.047, 0.47, 4.5, null]}, "conductivity_over_relaxation_time_by_axis_1e18_per_ohm_m_s": {"a": {"300 K": [0.044, 0.44, 4.1, null], "600 K": [0.042, 0.41, 3.9, null], "900 K": [0.039, 0.39, 3.7, null]}, "c": {"300 K": [0.065, 0.65, 6.3, null], "600 K": [0.064, 0.63, 6.2, null], "900 K": [0.062, 0.62, 6.1, null]}}, "fermi_level_above_the_conduction_band_bottom_eV": {"300 K": [-0.06, 0.01, 0.13, null], "600 K": [-0.17, -0.05, 0.12, null], "900 K": [-0.31, -0.13, 0.09, null]}, "conductivity_mass_in_electron_masses": {"300 K": [0.55, 0.56, 0.58, null], "600 K": [0.58, 0.58, 0.6, null], "900 K": [0.6, 0.61, 0.63, null]}, "seebeck_mass_in_electron_masses": {"300 K": [0.54, 0.55, 0.56, null], "600 K": [0.56, 0.56, 0.57, null], "900 K": [0.57, 0.57, 0.58, null]}, "highest_power_factor_over_relaxation_time_1e10_W_per_m_K2_s": {"300 K": 3.1, "600 K": 8.5, "900 K": 15}, "doping_at_that_power_factor_per_cm3": {"300 K": 4e+19, "600 K": 1e+20, "900 K": 2e+20}, "seebeck_coefficient_at_that_power_factor_microvolt_per_K": {"300 K": -130, "600 K": -135, "900 K": -133}, "gap_of_these_bands_eV": 4.84}, "ground_state": {"method": "r²SCAN", "program": "dft", "energy_above_hull_meV_per_atom": 0, "magnetic_order": "none"}, "notes_on_the_results": {"notes": ["The bands have a gap of 4.84 eV, against a gap of 4.84 eV without spin–orbit coupling.", "Within 0.3 eV of their bottom, the conduction bands have minima at Γ (one valley).", "The sums count the calculated bands' states within 1.2 eV of the band edges, with BoltzTraP2's limit on the Fermi function's argument (fd._FD_XMAX) set to 60. For the second set, our script finds the mean squared velocity at each energy in bins of 0.005 meV, on up to eight randomly shifted k-meshes.", "BoltzTraP2 interpolated the bands from 207 k-points that symmetry leaves distinct, and misses further points near the edges by about 1 meV. The crystal's lattice planes lie up to 9.6 Å apart, so each k-point near a band edge was put on a line of 16 across the zone, at right angles to those planes. As a check, the sums were repeated with lines of half as many, and with a Fourier series that is smoother from one line to the next, each time with other random shifts. That changes the given tables of Seebeck coefficients and conductivities by 2% or less, with a coefficient's size taken as at least 86 μV/K and at most 500.", "A null Seebeck coefficient at one doping is where the Fermi level would lie over 0.5 eV beyond the gap, which wasn't calculated."]}, "run_times": {"this_property": ["r²SCAN+SOC single point with band energies, 4 runs (28 atoms, 48 k-points): from 30 s (bands at 10 k-points) to 13 min (bands at 123 k-points) on 16 vCPUs, summing to 17 min.", "BoltzTraP2, band interpolation and Boltzmann transport, 3 runs (28 atoms, 26 bands): from 78 s (207 irreducible k-points) to 86 s (139 irreducible k-points) on 4 vCPUs (AMD EPYC), summing to 4.1 min.", "BoltzTraP2, band interpolation and search for valleys (28 atoms, 26 bands, 90 irreducible k-points): 4 s on 4 vCPUs (AMD EPYC).", "Together these used 4.9 vCPU-hours."]}}